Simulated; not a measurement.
{"title": "On fluorinated rutile SnO₂(110), with 9.3 F per nm², one Sn atom takes 2 CO", "sort": "ligand addition", "process": "A model of a step in thermal atomic layer etching. Materials and reagents are varied systematically, so this pair needn't be a known or workable etch.", "surface": "fluorinated rutile SnO₂(110), with 9.3 F per nm². The reacting atom is one of the top Sn atoms, chosen for its bonds to F. It starts with 5 O and 1 F as neighbours, of which 1 F is terminal.", "notation": "Each energy is that of its equation's right side less the left, so it's negative where energy is released. What isn't in square brackets is a gas.", "series": [{"series": "On fluorides and fluorinated surfaces, a metal atom takes 2 CO", "what_changes": "the surface", "here": "fluorinated rutile SnO₂(110), with 9.3 F per nm²"}, {"series": "On fluorinated rutile SnO₂(110), with 9.3 F per nm², one Sn atom takes 2 of a neutral base", "what_changes": "the ligand", "here": "CO"}, {"series": "On fluorinated rutile SnO₂(110), with 9.3 F per nm², one Sn atom takes one CO after another", "what_changes": "their number", "here": 2}], "method": {"slab": "The slab was cut from the bulk crystal, with 4 trilayers, of which the lowest 2 are held. Some of the top layer's O were each exchanged for two F, at places that were sought with the learned potential PET-MAD and ranked in r²SCAN+rVV10. Its back has the same ending, which is held too. For this record DFT relaxed all but the 78 held atoms of the slab's 156 (Sn₄₈O₈₄F₂₄), in a periodic cell of 11.71 by 11.71 Å at 70° (1.29 nm²) that is 35 Å high.", "dft": "Plane-wave PAW DFT in our DFT code, with a cutoff of 570 eV (around which the plane waves fade out), the Γ point alone, Gaussian smearing of 0.02 eV and a dipole correction. Each gas is one molecule in a box, at the same cutoff. Structures were converged on r²SCAN+rVV10's own forces, to 0.03 eV/Å unless a doubt says otherwise, by our optimiser, in which a learned potential only chooses the next point. Each energy is then a single point with a search for lower electronic states, magnetic ones included. The values in HSE06-D3(BJ), rev-vdW-DF2, RPBE and ωB97M-V are such single points on r²SCAN+rVV10's structures, and not those methods' own minima or saddles. RPBE has no dispersion term, so can put a state that dispersion binds, as it does a large adsorbed molecule, far too high.", "search": "Each changed surface was searched with the potential PET-MAD-S 1.6, learned from r²SCAN without spin, with D3(BJ) added, in 480 to 768 relaxations from random starts, short hot dynamics, ligands placed anew and hops of anions. Only forms in which every ligand is whole and bonded to the reacting atom, and no other metal atom has moved by over 1.6 Å, were counted. Those counts include a deeper search, from new starts and with more moves of anions, for the surface without its Sn atom and 4 F. The vacancy was also searched without the limit on moves, which gained 0.1 eV at most. More starts were then made from these states' forms and their relatives' (with other ligands, or more or fewer, on this slab or a like one), and most were first relaxed and ranked with a second learned potential. Such a start led DFT to the given form of [the surface with 1 CO on its Sn atom]. This record's counts and times leave out that ranking, and the starts that weren't kept. Molecules' shapes and spins were searched with the learned potential OrbMol-v2. DFT relaxed the lowest one or few of each, and its own lowest is given. A lower form may exist."}, "known_errors": ["This sort of step hasn't been checked against measurements on surfaces.", "A search with twice the effort and another seed led DFT to a form of one of the changed surfaces over 0.1 eV lower in 11 of 46 repeated cases (by up to 1.33 eV). Those repeats were made without any deeper search. On halides, slabs with 1.5 to 2.1 times the atoms changed 12 cases' energies by 0.076 eV on average (2.1% of their mean size), and by at most 0.22. VASP, on the same structures and where it found the same total moments, changed 26 cases' energies by 0.035 eV on average (1.3% of their mean size), and by at most 0.18. A finer k-mesh changed 24 cases' energies by 0.007 eV on average (0.2% of their mean size), and by at most 0.08.", "With two or more ligands on the atom, one search alone can miss a far lower form. ", "Molecules and crystals passed our check of the changes between like cases, against measured or tabulated enthalpies, which include the vibrations that these energies lack. r²SCAN+rVV10's mean errors, with their shares of the enthalpies' mean size, were 0.17 eV (5%) for 19 sublimations of halides, 0.10 eV (9%) for 13 gaseous dimers and adducts, 0.31 eV (33%) for 9 gas reactions that each exchange two to four F for Cl (half of it from InF₃ alone) and 0.33 eV (35%) for 4 reactions that form gaseous acetylacetonates. In the first two groups its values mostly lie above the enthalpies. On r²SCAN+rVV10's structures the four shares were 4, 8, 50 and 52% in HSE06-D3(BJ); 11, 10, 39 and 46% in rev-vdW-DF2; 43, 42, 41 and 53% in RPBE; 4, 5, 35 and 24% in ωB97M-V.", "Energies are electronic ones, extrapolated to no smearing, with no zero-point, thermal or entropy terms and no spin–orbit coupling. They hold for this slab and coverage, and the slab's size wasn't varied for this case.", "These are differences between minima. No barrier was calculated, nor any decomposition of the ligands, and each gas is the one written molecule, though some would condense or form larger ones."], "doubts": ["Binding on this face changes with the number of layers. On the bare slab, split water is bound about 0.1 eV (6%) more weakly than with five or six."], "values": [{"quantity": "energy for the atom to leave as its plain halide", "definition": "[the starting surface] → [the surface without its Sn atom and 4 F] + SnF₄", "eV": {"r²SCAN+rVV10": 5.96, "HSE06-D3(BJ)": 5.73, "rev-vdW-DF2": 4.69, "RPBE": 2.67, "ωB97M-V": 5.98}, "agreement": "The 4 methods with dispersion agree on the sign, and span 1.29 eV, or 22% of r²SCAN+rVV10's value. RPBE, without dispersion, has the same sign as r²SCAN+rVV10."}, {"quantity": "energy of the whole removal from this site", "definition": "[the starting surface] + 2 CO → [the surface without its Sn atom and 4 F] + SnF₄(CO)₂", "eV": {"r²SCAN+rVV10": 5.33, "HSE06-D3(BJ)": 5.25, "rev-vdW-DF2": 4.25, "RPBE": 2.58, "ωB97M-V": 5.52}, "agreement": "The 4 methods with dispersion agree on the sign, and span 1.27 eV, or 24% of r²SCAN+rVV10's value. RPBE, without dispersion, has the same sign as r²SCAN+rVV10."}], "notes": ["In 144 relaxations, from the site as it was prepared, the potential found no minimum for the Sn atom with 2 CO on it, or for a state on the way to it. Most often a ligand was no longer bonded to the reacting atom. So the values that need it aren't given.", "In the search for the surface with 1 CO on its Sn atom, the learned potential met a form 2.37 eV below the given one, in which a ligand broke up or bonded to another atom than a metal's, and which DFT didn't calculate. That form was passed over, so the state may be metastable.", "With 1 CO, 1 of the surface's own F has gone to a new site, and that state's energy includes this, on which the methods can differ much.", "In r²SCAN+rVV10 the first CO's uptake costs 0.61 eV. So the state with one may be a forced one, or have a lower form, which makes the second's uptake look stronger."], "states": {"about": "All of these are r²SCAN+rVV10's, unless a key names another method. An atom's number is its place in the cell, and a bonded neighbour is any atom within about 1.3 times the sum of the covalent radii. A slab's gap and edges are those of the whole thin slab at its k-points, surface states and underside included, so they aren't the material's own. Where a molecule has no bound empty level, its LUMO is a state of its box. The dipole is the whole cell's, and is positive where its positive end is on top. Numbers differ from state to state. Positions are those of the reacting atom, its ligands and their bonded neighbours, or of the atoms around a vacancy, with the vacuum along +z.", "each": [{"state": "the starting surface", "formula": "Sn₄₈O₈₄F₂₄", "bonded_neighbours_Å": {"Sn139": "F151 1.90, O109 2.09, O123 2.09, O131 2.09, O127 2.09, O121 2.09"}, "bonds_that_tie_it_to_the_surface_Å": {"Sn139": [2.09, 2.09, 2.09, 2.09, 2.09]}, "bader_charges_e": {"Sn139": 2.65}, "gap_eV": {"r²SCAN+rVV10": 2.17, "HSE06-D3(BJ)": 3.29}, "band_edges_from_the_vacuum_eV": {"r²SCAN+rVV10": {"highest_filled": -9.93, "lowest_empty": -7.76}, "HSE06-D3(BJ)": {"highest_filled": -10.93, "lowest_empty": -7.64}}, "dipole_e_Å": -0.01, "positions_Å": "O109 7.16 0.92 16.07; O121 9.24 0.74 18.04; O123 6.62 -1.09 18.04; O127 5.08 1.10 18.04; O131 7.70 2.94 18.04; Sn139 7.16 0.92 18.15; F151 7.16 0.92 20.05"}, {"state": "the surface with 1 CO on its Sn atom", "formula": "Sn₄₈CO₈₅F₂₄", "other_starts_relaxed_by_dft_lie_higher_by_eV": [0.58, 0.7, 0.87], "bonded_neighbours_Å": {"Sn139": "O109 2.02, O131 2.02, O123 2.06, O127 2.06, O121 2.07, C157 2.39"}, "bonds_that_tie_it_to_the_surface_Å": {"Sn139": [2.02, 2.02, 2.06, 2.06, 2.07]}, "ligands'_bonds_to_metal_atoms_Å": ["CO: C157–Sn139 2.39"], "rise_from_its_starting_place_Å": -0.14, "bader_charges_e": {"Sn139": 2.57, "C157": 1.2, "sum over the ligands": 0.12}, "gap_eV": {"r²SCAN+rVV10": 2.18, "HSE06-D3(BJ)": 3.3}, "dipole_e_Å": 0.35}, {"state": "CO", "formula": "CO", "bader_charges_e": {"C1": 1.21}}, {"state": "the surface without its Sn atom and 4 F", "formula": "Sn₄₇O₈₄F₂₀", "other_starts_relaxed_by_dft_lie_higher_by_eV": [0.21, 0.46], "bonded_neighbours_Å": {"O109": "Sn85 1.97, Sn90 1.98", "O121": "Sn135 1.94, Sn143 1.95", "O131": "Sn136 1.94, Sn143 1.95", "O123": "Sn139 1.95, Sn133 1.95", "O127": "Sn139 1.95, Sn134 1.95", "Sn139": "O123 1.95, O127 1.95, O110 2.01, O126 2.16, O129 2.16", "Sn143": "O131 1.95, O121 1.95, O111 2.01, O122 2.11, O132 2.11", "Sn133": "O123 1.95, O128 2.04, O117 2.05, O115 2.06, F144 2.09, F149 2.15"}, "gap_eV": {"r²SCAN+rVV10": 1.68, "HSE06-D3(BJ)": 2.74}, "dipole_e_Å": 1.01, "positions_Å": "O109 7.17 0.92 16.01; O121 9.44 0.78 18.42; O123 6.51 -1.29 18.44; O127 4.86 1.07 18.44; O131 7.81 3.11 18.42; Sn133 7.75 -2.73 18.02; Sn139 4.66 -0.83 18.03; Sn143 9.67 2.67 18.02"}, {"state": "SnF₄(CO)₂", "formula": "SnC₂O₂F₄", "bonded_neighbours_Å": {"Sn1": "F3 1.90, F5 1.90, F4 1.91, F2 1.91, C6 2.59, C8 2.59"}, "bader_charges_e": {"Sn1": 2.71, "F2": -0.71, "F3": -0.71, "F4": -0.71, "F5": -0.71, "C6": 1.22, "C8": 1.22}, "homo_lumo_gap_eV": {"r²SCAN+rVV10": 6.42, "HSE06-D3(BJ)": 8.02}, "positions_Å": "Sn1 7.74 8.79 7.36; F2 8.98 7.65 6.46; F3 6.15 7.75 7.44; F4 7.74 9.74 9.01; F5 7.33 10.12 6.07; C6 9.93 10.17 7.29; O7 10.82 10.84 7.17; C8 8.34 6.99 9.12; O9 8.48 6.17 9.87"}, {"state": "SnF₄", "formula": "SnF₄", "bonded_neighbours_Å": {"Sn1": "F5 1.88, F4 1.88, F2 1.88, F3 1.88"}, "bader_charges_e": {"Sn1": 2.72, "F5": -0.68}}]}, "run_times": ["r²SCAN+rVV10 relaxation in our DFT code, with the learned potential PET-MAD choosing the steps, 10 runs (151 to 158 atoms): 72 to 251 s each on 16 vCPUs (AMD EPYC, AMD EPYC 9755, Intel Xeon).", "r²SCAN+rVV10 single point in our DFT code, with a search for lower electronic states, 10 runs (151 to 158 atoms): 98 to 306 s each on 16 vCPUs (AMD EPYC, AMD EPYC 9755, Intel Xeon).", "search for low forms with the learned potential PET-MAD and D3(BJ), 6 runs (151 to 158 atoms): 2,344 to 6,482 s each on 16 vCPUs (AMD EPYC, Intel Xeon).", "search for low forms with the learned potential PET-MAD and D3(BJ) (156 atoms): 2,001 s on 32 vCPUs (Intel Xeon).", "rev-vdW-DF2 single point in our DFT code, with a search for lower electronic states, 4 runs (151 to 158 atoms): 67 to 197 s each on 16 vCPUs (AMD EPYC, AMD EPYC 9755, Intel Xeon).", "RPBE single point in our DFT code, with a search for lower electronic states, 4 runs (151 to 158 atoms): 55 to 136 s each on 16 vCPUs (AMD EPYC, AMD EPYC 9755, Intel Xeon).", "HSE06-D3(BJ) single point in our DFT code, with a search for lower electronic states (156 atoms): 15 s on one H200.", "ωB97M-V single point in our DFT code, with a search for lower electronic states (156 atoms): 35 s on one H200.", "HSE06-D3(BJ) single point in our DFT code, with a search for lower electronic states (158 atoms): 19 s on one H100.", "ωB97M-V single point in our DFT code, with a search for lower electronic states (158 atoms): 45 s on one H100.", "search for a molecule's low forms with the learned potential OrbMol-v2, 3 runs (3 to 9 atoms): 7 to 22 s each on 8 vCPUs (AMD EPYC).", "r²SCAN+rVV10 relaxation of a molecule in our DFT code, with the learned potential OrbMol-v2 choosing the steps, 3 runs (2 to 9 atoms): 11 to 38 s each on 16 vCPUs (AMD EPYC).", "r²SCAN+rVV10 single point of a molecule in our DFT code, with a search for lower electronic states, 3 runs (2 to 9 atoms): 35 to 73 s each on 8 vCPUs (AMD EPYC, AMD EPYC 9755).", "rev-vdW-DF2 single point of a molecule in our DFT code, with a search for lower electronic states, 3 runs (2 to 9 atoms): 18 to 80 s each on 8 vCPUs (AMD EPYC, Intel Xeon).", "RPBE single point of a molecule in our DFT code, with a search for lower electronic states, 3 runs (2 to 9 atoms): 10 to 42 s each on 8 vCPUs (AMD EPYC, Intel Xeon).", "HSE06-D3(BJ) single point of a molecule in our DFT code, with a search for lower electronic states (2 atoms): 18 s on 8 vCPUs (AMD EPYC).", "ωB97M-V single point of a molecule in our DFT code, with a search for lower electronic states (2 atoms): 92 s on 8 vCPUs (AMD EPYC).", "HSE06-D3(BJ) single point in our DFT code, with a search for lower electronic states, 2 runs (151 atoms): 732 to 964 s each on 16 vCPUs (AMD EPYC, Intel Xeon).", "ωB97M-V single point in our DFT code, with a search for lower electronic states, 2 runs (151 atoms): 1,204 to 1,850 s each on 16 vCPUs (AMD EPYC, Intel Xeon).", "HSE06-D3(BJ) single point of a molecule in our DFT code, with a search for lower electronic states (9 atoms): 10 s on one H100.", "ωB97M-V single point of a molecule in our DFT code, with a search for lower electronic states (9 atoms): 15 s on one H100.", "HSE06-D3(BJ) single point of a molecule in our DFT code, with a search for lower electronic states (5 atoms): 10 s on one H200.", "ωB97M-V single point of a molecule in our DFT code, with a search for lower electronic states (5 atoms): 13 s on one H200."]}